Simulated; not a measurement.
{"formula": "Rb3GdO3", "space_group": "C2/m", "property": "magnetic ground state among collinear orders", "method": {"name": "r²SCAN+rVV10", "program": "dft", "known_error": "On compounds whose moments are Gd's in our tests, it told rightly whether a magnet has a net moment or is an antiferromagnet in 74 of 88, and gave a net moment to 14 of the 68 antiferromagnets. Its competing phases and elements may have used any of our builds. Put on one zero, their energies agreed within 0.13 meV per atom in nine of ten, but about one magnetic run in fifty ended in another state."}, "notes": ["The moments are spins alone, and a site's is that within a sphere whose radius is about 0.4 of its atom's shortest bond.", "A label such as O2 counts that element's sites, in the structure's order.", "The gap in r²SCAN+rVV10 is typically 20 to 30% too narrow, by our tests."], "caution": "Some of these results are doubtful; see the notes after them.", "values": {"magnetic_order": "antiferromagnetic", "kind_of_order_is_decided_in_this_method": true, "net_moment_μB_per_formula_unit": 0.0, "site_moments_μB": {"Gd": [6.77, -6.77], "O2": [0.03, -0.03]}, "list_of_orders": [{"order": "spins opposed in all of the Gd–Gd pairs at 3.27 Å, all at 5.55 Å, all at 6.19 Å and none at 6.52 Å", "energy_meV_per_magnetic_atom": -1.2}, {"order": "the ground state's order (spins opposed in all of the Gd–Gd pairs at 3.27 Å, all at 5.55 Å, all at 6.19 Å and all at 6.52 Å)", "energy_meV_per_magnetic_atom": -1.2}, {"order": "spins opposed in all of the Gd–Gd pairs at 3.27 Å, all at 5.55 Å, none at 6.19 Å and none at 6.52 Å", "energy_meV_per_magnetic_atom": -1.2}, {"order": "spins opposed in all of the Gd–Gd pairs at 3.27 Å, all at 5.55 Å, none at 6.19 Å and all at 6.52 Å", "energy_meV_per_magnetic_atom": -1.1}, {"order": "parallel spins", "energy_meV_per_magnetic_atom": 0}]}, "structure": {"cell": {"a": 7.73, "b": 12.125, "c": 7.11, "beta": 98.82}, "sites": [["Rb", "4g", 0, 0.1995, 0], ["Rb", "4h", 0, 0.2546, 0.5], ["Rb", "4i", 0.3585, 0, 0.1354], ["Gd", "4i", 0.1865, 0, 0.6444], ["O", "4i", 0.0932, 0, 0.3297], ["O", "8j", 0.1829, 0.3576, 0.2323]], "relaxed_in": "r²SCAN+rVV10", "starting_structure": "a calculated one, made by putting other elements into a structure from the Materials Project or the Crystallography Open Database and relaxing it with the learned potential PET-OMat"}, "ground_state": {"method": "r²SCAN+rVV10", "program": "dft", "energy_above_hull_meV_per_atom": 80}, "notes_on_the_results": {"notes": ["By their coarse meshes of k-points, the list's energies can be several meV off.", "Another structure of this formula, one built by analogy in space group P2_1/c, lies 13 meV per atom below the crystal.", "Spins are opposed in all of the Gd–Gd pairs at 3.27 Å. The spins form alternating (110) layers, 2.4 to 4.1 Å apart.", "This is the lowest state found from 12 collinear starts. The list's distances and energies, per Gd, are from rougher runs with fewer k-points, on the structure relaxed from parallel spins. With the full k-points, and relaxed only where that promised a gain, this state lies 1.2 meV per Gd below parallel spins. Relaxing this order promised next to no gain, so its structure is the one to which the parallel start relaxed. The list leaves out further states, from −1.1 up."]}}